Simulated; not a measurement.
{"formula": "Tm3Cu4Sn4", "space_group": "C2/m", "property": "Mössbauer parameters", "of": {"nucleus": "119Sn"}, "method": {"name": "r²SCAN", "program": "our DFT code", "known_error": "In our tests its isomer shifts missed 27 measured ones by 0.12 mm/s on average, and its splittings were typically a quarter off, and too large for tin(II)."}, "notes": ["The parameters are for atoms at rest. Velocities are for the γ ray of 23.87 keV. The splitting has the sign of eQVzz, for the excited level's tabulated quadrupole moment Q of −132 mb (Stone, IAEA, INDC(NDS)-0833, 2021). A site's number counts its element's sites in the structure's order.", "The isomer shift is against CaSnO₃ or SnO₂, from the density at the nucleus by a straight line that is fitted to the measured shifts of 27 sites. How well it ranks similar crystals hasn't been tested. Any hyperfine field from the 4f moments of Tm is left out.", "Spin–orbit coupling is left out, which can move the gradients at and beside Sn. In our tests it moved some heavy elements' by next to nothing, and Bi's in Bi₂Se₃ by over half.", "The remaining notes are on the crystal's structure and ground state.", "Tm is calculated as trivalent, with its 4f electrons held in the core, so their moment and levels are left out. Its PAW file is pslibrary's, regenerated with an added f projector that was set by agreement with VASP.", "r²SCAN puts grey tin, the reference for Sn, about 0.1 eV per atom too far below white tin, the metal (against the real difference in Mehl et al., arXiv:2010.07168). So a metal's formation energy can be about 0.1 eV too high for each Sn atom, as our fit to measured intermetallics also finds, with a wide scatter. That changes its energy above the hull only where elemental Sn is a competing phase.", "The ground state's values with spin–orbit coupling are our DFT code's without it, plus the changes that VASP finds in r²SCAN, since our DFT code can't add it with our PAW files that hold 4f electrons in the core."], "structure": {"cell": {"a": 15.948, "b": 4.382, "c": 6.902, "beta": 114.68}, "sites": [["Tm", "2a", 0, 0, 0], ["Tm", "4i", 0.1301, 0, 0.6478], ["Cu", "4i", 0.3129, 0, 0.6174], ["Cu", "4i", 0.344, 0, 0.0217], ["Sn", "4i", 0.2177, 0, 0.1962], ["Sn", "4i", 0.4877, 0, 0.6911]], "relaxed_in": "r²SCAN", "starting_structure": "a calculated one from the Materials Project"}, "values": {"sites": {"Sn1": {"isomer_shift_mm_per_s": 1.58, "quadrupole_splitting_mm_per_s": -0.99, "Vzz_1e21_V_per_m2": 11.4, "asymmetry": 0.52, "Vzz_axis": "at 69° to its shortest bond (to Cu)"}, "Sn2": {"isomer_shift_mm_per_s": 1.75, "quadrupole_splitting_mm_per_s": -1.0, "Vzz_1e21_V_per_m2": 11.8, "asymmetry": 0.33, "Vzz_axis": "towards a neighbouring Sn"}}, "mean_isomer_shift_mm_per_s": 1.67}, "ground_state": {"method": "r²SCAN", "program": "our DFT code", "energy_above_hull_meV_per_atom": 25, "magnetic_order_without_4f_moments": "none"}, "notes_on_the_results": {"notes": ["By Löwdin's projections, Sn1's valence shell holds 1.39 s and 3.43 p electrons, of which the p orbital along the axis of Vzz holds 1.07 electrons, and the two across it 1.18 each on average; Sn2's valence shell holds 1.33 s and 3.22 p electrons, of which the p orbital along the axis of Vzz holds 0.93 electrons, and the two across it 1.15 each on average. These counts move charge from anions to cations, so they compare only between sites with like neighbours, and to about 0.03 electron. In our tests such counts followed large changes of a gradient, but not always those of about 10%. In a few test crystals an s electron was worth about +3.6 mm/s of shift, and a p electron −0.4."]}, "run_times": {"this_property": ["Our DFT code, r²SCAN single point with electric field gradients, 2 runs (11 atoms): 19 s (432 k-points) and 40 s (972 k-points) on 16 vCPUs (AMD EPYC).", "Our DFT code, r²SCAN single point (11 atoms, 432 k-points): 20 s on 16 vCPUs (AMD EPYC).", "Together these used 21 vCPU-minutes."]}}